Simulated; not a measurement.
{"material": "amorphous SiO₂/largely crystalline HfO₂ with an oxide layer of 75% Dy and 25% Cs", "family": "dipole layers between amorphous silica and largely crystalline hafnia", "design": {"dopant": "Dy", "codopant": "Cs", "share": 25}, "added_cations_1e14_per_cm2": {"Cs": 1.81, "Dy": 5.44}, "method": "Learned potentials made this structure. NEP89 quenched the two films, and PET-MAD relaxed them, and then, with every mass set to 25 u, melted the middle of the stack at 5000 K, held it at 3200 K for 4.5 ps, cooled it to 1400 K in 9 ps and then to 100 K, and relaxed it. r²SCAN in our DFT code at 500 eV (PAW, Γ point, dipole correction) then relaxed it for up to 12 steps, towards 0.12 eV/Å. Atoms tagged 0 stayed where the potentials put them, and those tagged 2 moved as one body. The undoped stacks' and crystalline oxides' values were calculated beforehand in our DFT code, with the same PAW files. A threshold shift is the vacuum step of a blank, which is the same stack with a layer of HfO₂, less this stack's. The learned potential is poor for open 4f shells, so it melted Y in place of Dy, and only the DFT relaxation tells the two apart. There Dy is trivalent, with its 4f electrons held in the core, so their levels are left out of the gap.", "check_against_measurements": "This method missed its check: for six elements, differences between mean shifts were 0.32 V off, where 0.25 was allowed and predicting no change gives 0.44. That supports a large change's direction, and not its size. The other quantities are unchecked. No measured shift was compared for Cs. Measured with Dy alone, in other stacks: about −0.25 V from a 1 nm cap, of which an unknown share reached the interface (Van Elshocht et al., Journal of Vacuum Science and Technology B 27, 209, 2009).", "limits": "There is no silicon channel, gate metal or fixed charge, and the layer was put at the interface by hand. The potentials have no explicit long-range electrostatics. PET-MAD's energies favour large dipoles more than r²SCAN's do, so it probably exaggerates differences between layers. The slab's free faces can set its gap. The melt's height is fixed by an assumed volume for each oxide, which the added thickness mostly repeats.", "note": "This is one small glass. Its step scatters from glass to glass by 0.6 to 1.2 V, depending on the layer, so only the mean of many is a prediction. A state's shares are as our DFT code divides it among the atoms, and another division would give other shares.", "caution": "Some of these results are doubtful; see the notes after them.", "zero_of_the_shifts": "The blank only adds HfO₂ to HfO₂, which should shift nothing, yet its vacuum step lies 0.26 ± 0.05 V from that of the stack with no layer, for an unknown cause. So the zero of these shifts is unsure by about that much, and those from the blank were mostly more negative than the measured ones.", "threshold_shift_of_all_cells_V": {"mean": -0.76, "standard_error": 0.079, "cells": 125, "mean_from_the_stack_with_no_layer": -0.489}, "r2SCAN": {"vacuum_step_hafnia_less_silica_eV": -1.161, "slab_gap_eV": 4.412, "highest_filled_state_shares": {"Si": 0.0, "O": 0.95, "Hf": 0.04, "Dy": 0.01, "Cs": 0.0}, "lowest_empty_state_shares": {"Si": 0.03, "O": 0.57, "Hf": 0.22, "Dy": 0.17, "Cs": 0.01}, "threshold_shift_V": -0.087, "largest_force_left_eV_per_angstrom": 0.087, "dopants": {"Cs": {"effective_coordination_number": 8.84, "oxygen_bond_angstrom": 3.136, "share_of_its_oxygens_on_Si": 0.65, "share_of_its_oxygens_on_Hf": 0.41}, "Dy": {"effective_coordination_number": 4.19, "oxygen_bond_angstrom": 2.201, "share_of_its_oxygens_on_Si": 0.55, "share_of_its_oxygens_on_Hf": 0.45}}, "Si_O_Si_bridges": 41, "oxygens_on_one_Si": 14, "O_O_bonds": 0}, "structure_from_the_learned_potentials": {"cell_angstrom": [10.5, 10.5, 30.0], "elements": "Si O O O O O O Si O Si O O Si O Si Si O O O O O O O Si O Si Si Si O Si O O Si O Si O O O Si Si O O O O O O Si Si O O O O O O Si Si O O O O O Si Si O O O O Si O Si O Si Hf O O Hf O O Hf Hf Hf O O Hf O O Hf O O O O O O Hf Hf O O Hf O O O O O O O O Hf O O Hf O O Hf Hf O O Hf O O O O O O Hf O Hf O O O Hf O O O Hf Hf Hf Hf O O O O O Hf Hf O Dy Dy O O O O O O Cs Dy O Dy O Dy Cs Dy O", "tags": "111010101010111010011001010101100011111010010110000111001101001101000001211112221112221121212212111211121112221221221211222121111212212121212222111111111111111111", "positions_angstrom": [[5.767, 1.733, 13.337], [2.994, 9.359, 11.63], [9.268, 4.508, 14.984], [4.388, 4.452, 6.32], [0.768, 2.514, 9.482], [7.135, 4.186, 6.253], [9.718, 9.133, 20.035], [8.097, 5.47, 6.629], [9.675, 7.033, 14.335], [2.338, 1.19, 6.065], [6.589, 1.653, 10.012], [5.652, 2.505, 7.698], [5.612, 7.691, 9.864], [6.824, 6.605, 10.224], [10.376, 5.597, 14.664], [0.326, 8.301, 8.69], [10.402, 0.125, 10.416], [5.387, 7.601, 8.298], [7.51, 8.94, 7.232], [5.904, 0.22, 12.644], [2.123, 6.735, 11.67], [2.685, 3.723, 8.033], [7.8, 0.941, 7.822], [0.094, 1.727, 10.725], [9.202, 10.196, 5.676], [7.506, 2.635, 10.946], [0.176, 9.542, 6.008], [2.723, 8.014, 10.832], [9.549, 5.746, 5.928], [8.572, 1.835, 18.128], [6.014, 9.166, 10.393], [5.148, 8.707, 6.036], [6.307, 1.23, 8.47], [0.181, 9.492, 7.622], [9.592, 9.363, 11.005], [4.267, 2.2, 13.108], [9.576, 8.323, 9.743], [4.223, 7.267, 10.561], [7.292, 5.269, 9.346], [5.132, 10.328, 6.293], [1.582, 7.813, 13.946], [1.743, 5.409, 6.093], [5.978, 4.854, 8.534], [1.048, 5.271, 13.573], [0.517, 6.892, 7.9], [3.624, 6.072, 13.873], [2.152, 6.455, 13.251], [0.481, 6.482, 6.326], [0.49, 7.967, 5.54], [2.345, 2.781, 5.607], [3.814, 0.568, 5.747], [6.416, 8.156, 12.784], [1.737, 8.324, 9.564], [9.059, 2.233, 11.001], [2.765, 4.144, 6.462], [6.256, 7.944, 6.968], [7.553, 4.202, 10.518], [8.16, 9.862, 11.583], [8.501, 5.274, 8.204], [6.824, 2.663, 12.425], [6.557, 0.323, 5.63], [7.849, 10.387, 6.561], [6.61, 9.475, 11.884], [10.1, 9.6, 14.713], [1.267, 0.123, 5.435], [3.311, 1.858, 9.88], [5.297, 0.058, 7.918], [2.272, 2.344, 8.778], [1.971, 1.234, 7.648], [5.749, 4.013, 7.144], [7.004, 6.656, 6.349], [0.046, 8.356, 13.83], [10.002, 2.22, 24.129], [3.946, 9.259, 19.477], [4.538, 5.207, 19.362], [0.653, 5.517, 20.468], [6.992, 3.96, 20.816], [3.604, 3.969, 24.556], [2.162, 7.468, 23.034], [4.752, 5.717, 24.122], [3.428, 7.024, 19.419], [3.157, 3.684, 16.984], [4.215, 0.171, 16.702], [10.0, 5.719, 24.138], [6.002, 5.718, 22.537], [6.044, 0.467, 24.504], [0.387, 2.301, 20.448], [1.308, 2.766, 18.736], [8.852, 7.471, 24.565], [5.79, 4.164, 16.823], [8.856, 0.476, 24.564], [1.664, 0.623, 20.938], [8.853, 3.968, 24.56], [4.751, 9.215, 24.128], [1.092, 9.335, 20.282], [0.752, 9.213, 22.553], [6.936, 1.947, 18.361], [8.481, 7.938, 19.039], [7.331, 6.135, 18.542], [0.795, 3.971, 24.502], [6.828, 9.012, 18.734], [9.516, 8.232, 17.257], [7.413, 7.501, 20.864], [3.28, 9.216, 22.74], [1.93, 7.364, 20.968], [0.856, 1.42, 15.899], [3.042, 9.452, 17.588], [8.531, 2.221, 22.74], [0.796, 0.47, 24.503], [7.417, 7.47, 23.031], [1.966, 5.555, 18.787], [3.604, 7.468, 24.555], [10.003, 9.219, 24.14], [6.314, 5.794, 20.268], [8.53, 9.222, 22.753], [3.276, 5.718, 22.739], [6.228, 2.189, 20.282], [0.758, 2.218, 22.547], [9.945, 4.037, 20.698], [6.759, 0.4, 20.887], [0.75, 5.722, 22.551], [3.283, 2.217, 22.746], [6.045, 3.974, 24.503], [3.104, 3.722, 19.043], [3.604, 0.466, 24.559], [5.789, 9.126, 20.374], [6.221, 1.753, 14.878], [2.083, 3.951, 20.889], [4.936, 7.283, 20.703], [7.418, 0.471, 23.036], [1.547, 8.682, 16.383], [8.529, 5.721, 22.75], [6.044, 7.464, 24.498], [0.672, 7.136, 17.448], [7.415, 3.971, 23.031], [0.14, 10.255, 16.602], [4.751, 2.218, 24.135], [1.351, 10.425, 18.325], [6.005, 2.224, 22.552], [4.49, 2.296, 19.369], [0.794, 7.47, 24.512], [6.005, 9.214, 22.546], [2.166, 3.967, 23.03], [2.167, 0.467, 23.032], [1.775, 8.09, 18.784], [7.682, 4.942, 16.622], [0.793, 3.311, 16.723], [1.019, 1.804, 12.026], [8.879, 0.582, 17.159], [6.217, 6.052, 15.04], [0.76, 5.625, 16.094], [9.24, 1.607, 19.589], [9.057, 3.236, 17.422], [6.826, 9.198, 15.687], [5.711, 6.222, 13.046], [10.298, 8.636, 12.255], [4.307, 5.59, 16.158], [3.887, 7.376, 17.431], [3.014, 1.017, 11.797], [9.227, 1.761, 13.949], [5.155, 2.087, 16.791], [10.03, 6.467, 19.091]]}, "structure_after_r2SCAN": {"cell_angstrom": [10.5, 10.5, 30.0], "elements": "Si O O O O O O Si O Si O O Si O Si Si O O O O O O O Si O Si Si Si O Si O O Si O Si O O O Si Si O O O O O O Si Si O O O O O O Si Si O O O O O Si Si O O O O Si O Si O Si Hf O O Hf O O Hf Hf Hf O O Hf O O Hf O O O O O O Hf Hf O O Hf O O O O O O O O Hf O O Hf O O Hf Hf O O Hf O O O O O O Hf O Hf O O O Hf O O O Hf Hf Hf Hf O O O O O Hf Hf O Dy Dy O O O O O O Cs Dy O Dy O Dy Cs Dy O", "tags": "111010101010111010011001010101100011111010010110000111001101001101000001211112221112221121212212111211121112221221221211222121111212212121212222111111111111111111", "positions_angstrom": [[5.822, 1.667, 13.34], [3.017, 9.344, 11.616], [9.401, 4.436, 14.895], [4.388, 4.452, 6.32], [0.769, 2.506, 9.473], [7.135, 4.186, 6.253], [9.935, 9.009, 20.009], [8.097, 5.47, 6.629], [9.846, 6.952, 14.263], [2.338, 1.19, 6.065], [6.605, 1.633, 10.013], [5.652, 2.505, 7.698], [5.638, 7.682, 9.863], [6.824, 6.567, 10.236], [10.528, 5.51, 14.61], [0.326, 8.301, 8.69], [10.42, 0.108, 10.405], [5.387, 7.601, 8.298], [7.51, 8.94, 7.232], [5.986, 0.162, 12.652], [2.171, 6.692, 11.618], [2.685, 3.723, 8.033], [7.8, 0.941, 7.822], [0.114, 1.708, 10.717], [9.202, 10.196, 5.676], [7.528, 2.601, 10.952], [0.176, 9.542, 6.008], [2.741, 8.006, 10.808], [9.549, 5.746, 5.928], [8.763, 1.752, 18.074], [6.101, 9.136, 10.398], [5.148, 8.707, 6.036], [6.307, 1.23, 8.47], [0.181, 9.492, 7.622], [9.662, 9.329, 11.02], [4.318, 2.124, 13.12], [9.586, 8.303, 9.748], [4.24, 7.284, 10.536], [7.297, 5.245, 9.349], [5.132, 10.328, 6.293], [1.751, 7.736, 13.91], [1.743, 5.409, 6.093], [5.978, 4.854, 8.534], [1.22, 5.184, 13.541], [0.517, 6.892, 7.9], [3.785, 6.0, 13.779], [2.298, 6.381, 13.189], [0.481, 6.482, 6.326], [0.49, 7.967, 5.54], [2.345, 2.781, 5.607], [3.814, 0.568, 5.747], [6.48, 8.089, 12.786], [1.743, 8.327, 9.549], [9.08, 2.21, 11.007], [2.765, 4.144, 6.462], [6.256, 7.944, 6.968], [7.543, 4.165, 10.51], [8.244, 9.784, 11.659], [8.501, 5.274, 8.204], [6.862, 2.62, 12.433], [6.557, 0.323, 5.63], [7.849, 10.387, 6.561], [6.681, 9.414, 11.9], [10.294, 9.517, 14.692], [1.267, 0.123, 5.435], [3.319, 1.856, 9.872], [5.297, 0.058, 7.918], [2.272, 2.344, 8.778], [1.971, 1.234, 7.648], [5.749, 4.013, 7.144], [7.004, 6.656, 6.349], [0.216, 8.282, 13.785], [10.182, 2.125, 24.097], [4.15, 9.146, 19.435], [4.736, 5.097, 19.336], [0.853, 5.423, 20.436], [7.181, 3.869, 20.79], [3.784, 3.874, 24.524], [2.341, 7.373, 23.002], [4.932, 5.622, 24.09], [3.635, 6.92, 19.381], [3.374, 3.568, 16.952], [4.401, 0.078, 16.669], [10.18, 5.624, 24.106], [6.182, 5.623, 22.505], [6.224, 0.372, 24.471], [0.58, 2.201, 20.409], [1.496, 2.676, 18.692], [9.032, 7.376, 24.532], [5.99, 4.095, 16.781], [9.035, 0.381, 24.532], [1.846, 0.526, 20.898], [9.033, 3.873, 24.527], [4.93, 9.12, 24.096], [1.306, 9.225, 20.241], [0.931, 9.118, 22.52], [7.129, 1.87, 18.314], [8.682, 7.838, 19.004], [7.527, 6.044, 18.504], [0.975, 3.876, 24.47], [7.032, 8.919, 18.7], [9.706, 8.126, 17.222], [7.618, 7.403, 20.826], [3.459, 9.121, 22.708], [2.137, 7.258, 20.932], [1.048, 1.326, 15.868], [3.253, 9.335, 17.542], [8.711, 2.126, 22.708], [0.975, 0.375, 24.47], [7.597, 7.375, 22.998], [2.164, 5.45, 18.746], [3.783, 7.373, 24.522], [10.182, 9.124, 24.107], [6.509, 5.693, 20.231], [8.71, 9.127, 22.721], [3.456, 5.623, 22.707], [6.435, 2.102, 20.243], [0.938, 2.124, 22.514], [10.16, 3.941, 20.67], [6.935, 0.31, 20.847], [0.93, 5.628, 22.518], [3.462, 2.122, 22.713], [6.224, 3.88, 24.47], [3.299, 3.624, 19.012], [3.784, 0.371, 24.526], [5.99, 9.029, 20.334], [6.312, 1.686, 14.868], [2.285, 3.853, 20.849], [5.148, 7.184, 20.656], [7.598, 0.376, 23.004], [1.741, 8.572, 16.349], [8.709, 5.626, 22.717], [6.223, 7.369, 24.466], [0.865, 7.037, 17.418], [7.595, 3.876, 22.998], [0.342, 10.162, 16.576], [4.93, 2.123, 24.103], [1.553, 10.312, 18.292], [6.184, 2.129, 22.52], [4.696, 2.207, 19.341], [0.974, 7.375, 24.48], [6.184, 9.119, 22.513], [2.346, 3.872, 22.998], [2.347, 0.372, 22.999], [1.986, 7.978, 18.742], [7.873, 4.883, 16.577], [1.002, 3.221, 16.681], [1.047, 1.783, 12.011], [9.078, 0.482, 17.131], [6.368, 5.96, 14.984], [0.89, 5.527, 16.054], [9.423, 1.537, 19.544], [9.251, 3.145, 17.354], [7.001, 9.134, 15.663], [5.858, 6.13, 12.991], [10.452, 8.597, 12.218], [4.492, 5.485, 16.099], [4.093, 7.254, 17.386], [3.039, 0.998, 11.791], [9.292, 1.67, 13.974], [5.328, 2.011, 16.807], [10.227, 6.362, 19.06]]}, "notes_on_the_results": {"known_limit": "Where our DFT code holds a lanthanide's 4f shell in the core, it uses pslibrary's PAW files with an added f projector. That projector was set by agreement with VASP, so a repeat in VASP isn't wholly independent. "}, "run_times": ["melt and quench of 2 cells with the learned potential PET-MAD, 64 runs (162 atoms): 1,912 to 5,877 s each on 4 vCPUs (AMD EPYC, Intel Xeon).", "r²SCAN relaxation in our DFT code, 126 runs (162 atoms): 134 to 1,678 s each on 16 vCPUs (AMD EPYC, Intel Xeon).", "HSE06 single point in our DFT code, 4 runs (162 atoms): 499 to 772 s each on 16 vCPUs (AMD EPYC)."]}